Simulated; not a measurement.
{"formula": "NaNbO3", "space_group": "P4/mbm", "property": "refractive index and optical absorption", "method": {"name": "r²SCAN by independent particles, moved to HSE06's gap, without excitons, local fields, phonons or spin–orbit coupling", "program": "dft", "known_error": "In our tests on 54 crystals with direct gaps over 1.2 eV, it missed the refractive index measured below the gap by 3% on average, while Abbe numbers were about a quarter too high, and absorption near the edge was often only half the measured."}, "notes": ["The onsets share the error of HSE06's gap. In our tests on 25 oxides of early transition metals to which it gave 2 to 4 eV, HSE06 missed the measured gap, mostly an edge of absorption, by 0.4 eV on average, and was usually too wide.", "The remaining notes are on the crystal's structure and ground state.", "A real form can lie above another if it is made at high pressure or temperature. DFT can also misrank two forms, as r²SCAN puts rutile above anatase, and hcp Co above bcc.", "The gap in r²SCAN is typically 20 to 30% too narrow, by our tests."], "structure": {"cell": {"a": 5.478, "c": 3.961}, "sites": [["Na", "2c", 0, 0.5, 0.5], ["Nb", "2a", 0, 0, 0], ["O", "2b", 0, 0, 0.5], ["O", "4g", 0.1966, 0.6966, 0]], "relaxed_in": "r²SCAN", "starting_structure": "a measured one from the Crystallography Open Database"}, "values": {"refractive_index_at_long_wavelengths": 2.22, "electronic_permittivity": 4.95, "refractive_index_at_589_nm": 2.33, "refractive_index_at_589_nm_by_polarisation": {"across c": 2.33, "along c": 2.32}, "birefringence_at_long_wavelengths": 0.009, "birefringence_at_589_nm": 0.01, "abbe_number": 15, "onset_of_direct_absorption_at_1_per_μm_eV": 3.83, "onset_above_band_gap_eV": 0.82, "onset_of_direct_absorption_at_10_per_μm_eV": 3.95, "direct_absorption_at_589_nm_per_μm": 0, "efficiency_of_an_ideal_solar_cell_0.5_μm_thick_by_direct_absorption_percent": 0.3}, "ground_state": {"method": "r²SCAN", "program": "dft", "energy_above_hull_meV_per_atom": 15, "magnetic_order": "none"}, "notes_on_the_results": {"notes": ["Every transition is moved up by 0.92 eV, which makes the least direct gap 3.34 eV, as in HSE06. The band gap in HSE06 is 3.01 eV, and without phonons nothing is absorbed between the two.", "The transition across r²SCAN's least direct gap, at Z, is forbidden or nearly so: its Kane energy 2|p|²/m is under 0.01 eV. The first transition at that point whose mean Kane energy is 1 eV or more lies 0.65 eV higher.", "Direct absorption that is under 1 per μm, but can still matter in a thick piece, begins at the least direct gap of 3.34 eV.", "Some polarisation reaches 1 per μm at 3.70 eV, and at 3.86 eV all of them do, a spread of 0.16 eV. By axis, it is first reached at 3.86 eV across c and 3.70 eV along c.", "Up to 10 eV, the mean ε₂, smoothed by 0.1 eV, has a peak of 8.2 at 6.6 eV.", "Sunlight (AM1.5G) offers 1.8 mA/cm² above the band gap of 3.01 eV, of which a film 500 nm thick on a mirror, with no reflection at its front, absorbs 0.1 by direct transitions. With only the radiative loss of a perfect absorber with that gap, a film's efficiency would be 0.3%. With so indirect a gap a real film also absorbs with a phonon's help, as silicon does, and could be far more efficient.", "The remaining notes are on the crystal's structure and ground state.", "The crystal lies 15 meV per atom above another structure of this formula, a measured one (COD 9013407) in space group R3c."]}, "run_times": {"this_property": ["HSE06 single point with band energies (10 atoms, 108 k-points, bands at 5 k-points): 18 s on 16 vCPUs (AMD EPYC).", "r²SCAN single point with independent-particle optics (10 atoms, 175 k-points, 78 bands, k·p interpolation between the k-points): 37 s on 4 vCPUs (AMD EPYC).", "r²SCAN single point with independent-particle optics (10 atoms, 175 k-points, 1 k-point for the optics, 25 empty bands): 8 s on 4 vCPUs (AMD EPYC).", "Together these used 7.8 vCPU-minutes."]}}